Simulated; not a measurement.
{"formula": "NbCrPt2", "space_group": "P4/mmm", "property": "orbital make-up of the electronic states", "method": {"name": "r²SCAN, with Löwdin's projections of the states", "program": "our DFT code", "known_error": "In our tests on 61 crystals, our DFT code and VASP agreed within 0.05 eV on a centre and 1 point on a share nine times in ten, but another choice of orbitals often changes a share by 10 to 60% of itself, and typically moves a centre by 0.1 eV, or by 0.3 for an early metal's d and 0.7 for a metal's p."}, "notes": ["Our DFT code projects the states on free atoms' orbitals, made orthogonal by Löwdin's method, and our own script averages over energy, so counts and shares are approximate.", "A shell's centre is the mean energy of the middle 80% of its filled states, over all its element's atoms, and its marks are the means around their 10% and 90% points. Its count includes its share of the bonds, so a formally empty shell has one too.", "Energies are from the Fermi level, and states are counted down to −12 eV, or −17 for Nb 4d and Cr 3d. A shell may have gaps between its marks, so its centre is a mean and needn't be a level. Weight in a distant band can pull a mark far out, and the centre too.", "Densities of states are of both spins, and are converged to about 5%, except beside narrow peaks and in dips. Those at the Fermi level are averaged over about 0.1 eV, so beside a steep edge they take in its tail.", "The rest of the states lies in shells that aren't named, such as most elements' outer s, or in no orbital, as between the atoms. Most metals' empty p shells aren't projected on, so their neighbours' counts and shares take in part of that weight.", "These states are calculated without spin–orbit coupling, which would split Pt 5d.", "The remaining notes are on the crystal's structure and ground state.", "r²SCAN puts the magnetic metals Cr, Fe and Co too low in energy beside many of their compounds, so one that has been made can seem unstable, most of all where that element is among its competing phases.", "r²SCAN can give a metal moments that are too large, or that the real one lacks, and can choose the wrong order."], "structure": {"cell": {"a": 3.91, "c": 3.981}, "sites": [["Nb", "1a", 0, 0, 0], ["Cr", "1c", 0.5, 0.5, 0], ["Pt", "2e", 0, 0.5, 0.5]], "relaxed_in": "r²SCAN", "starting_structure": "a calculated one from the Alexandria database"}, "values": {"filled_shells": {"Nb 4d": {"electrons_per_atom": 4.2, "centre_eV": -2.92, "lower_mark_eV": -6.0, "upper_mark_eV": -0.4}, "Cr 3d": {"electrons_per_atom": 5.0, "centre_eV": -1.88, "lower_mark_eV": -4.9, "upper_mark_eV": -0.4}, "Pt 5d": {"electrons_per_atom": 8.8, "centre_eV": -4.16, "lower_mark_eV": -6.0, "upper_mark_eV": -1.9}}, "states_at_the_fermi_level_per_eV_per_atom": 0.85, "mean_states_per_eV_per_atom_in_ranges_from_the_fermi_level": {"−1.5 to 0 eV": 0.92, "−0.3 to 0 eV": 0.93, "0 to 0.3 eV": 0.59, "0 to 1.5 eV": 0.75}, "shares_at_the_fermi_level_percent": {"Cr 3d": 37, "Pt 5d": 29, "Nb 4d": 25, "the rest": 9}, "states_at_the_fermi_level_per_eV_per_atom_of_its_element": {"Nb 4d": 0.84, "Cr 3d": 1.28, "Pt 5d": 0.49}}, "ground_state": {"method": "r²SCAN", "program": "our DFT code", "energy_above_hull_meV_per_atom": 81, "magnetic_order": "ferrimagnetic"}, "notes_on_the_results": {"notes": ["Within 1.5 eV of the Fermi level the density of states, per eV and atom and averaged over about 0.1 eV, is highest (1.59) at +1.25 eV. Within 1.5 eV of the Fermi level it is lowest (0.36) at +0.50 eV."]}, "run_times": {"this_property": ["Our DFT code, r²SCAN single point with density of states (4 atoms, 9×9×9 k-mesh, 17×17×17 k-mesh for the density of states, spin-polarised): 45 s on 4 vCPUs (AMD EPYC)."]}}